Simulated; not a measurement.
{"formula": "Rb2NiF6", "space_group": "Fm-3m", "property": "band gap", "method": {"name": "HSE06, without phonons or spin–orbit coupling, but for the values that name the coupling", "program": "dft", "known_error": "In our tests on eight compounds of Cr, Fe, Co or Ni without moments, HSE06's gap was always wider than the measured one, by 0.5 to 2.3 eV, about as much as it lay above plain r²SCAN's."}, "notes": ["If this gap lies between the filled and the empty d levels of Ni, HSE06 may overstate it, since in pyrite it sets such levels over 1 eV farther apart than GW does (Zhang and Jiang, 2021, Front. Chem. 9, 747972)."], "structure": {"cell": {"a": 8.408}, "sites": [["Rb", "8c", 0.25, 0.25, 0.25], ["Ni", "4a", 0, 0, 0], ["F", "24e", 0.2117, 0, 0]], "relaxed_in": "r²SCAN+U (U = 2.4 eV on Ni)", "starting_structure": "a measured one from the Crystallography Open Database"}, "values": {"band_gap_eV": 4.67, "gap_type": "indirect, but nearly direct", "valence_top_at": "Γ", "conduction_bottom_at": "X", "least_direct_gap_eV": 4.68, "least_direct_gap_at": "X", "band_gap_with_spin_orbit_eV": 4.62}, "ground_state": {"method": "r²SCAN+U", "program": "dft", "energy_above_hull_meV_per_atom": 0, "band_gap_eV": 3.01, "magnetic_order": "none"}, "notes_on_the_results": {"notes": ["The gap with spin–orbit coupling is HSE06's, less the 0.05 eV that the coupling takes from the gap in r²SCAN on this structure."]}, "run_times": {"this_property": ["HSE06 single point (9 atoms, 4×4×4 k-mesh): 11 s on 16 vCPUs (AMD EPYC).", "r²SCAN single point, 2 runs (9 atoms): 5 s (4×4×4 k-mesh) and 5 s (7×7×7 k-mesh) on 4 vCPUs (AMD EPYC).", "r²SCAN single point with band energies, 3 runs (9 atoms, 4×4×4 k-mesh): from 4 s to 5 s (both of those: bands at 11 k-points) on 4 vCPUs (AMD EPYC), summing to 14 s.", "r²SCAN+SOC single point with band energies (9 atoms, 4×4×4 k-mesh, with a search for the band edges over many further k-points): 8 s on 16 vCPUs (AMD EPYC).", "Together these used 6.7 vCPU-minutes.", "Of these, the runs added for a hybrid functional (methods run: HSE06) used 2.9 vCPU-minutes.", "Of these, the runs added for a study of the band edges with spin–orbit coupling (methods run: r²SCAN, r²SCAN+SOC) used 3.7 vCPU-minutes.", "A calculation may also rest on runs that weren't added for it."]}}